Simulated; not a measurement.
{"formula": "AgMnO4", "space_group": "P2_1/c", "property": "point defect", "of": {"defect": "interstitial H"}, "method": {"name": "DD-RSH-CAM supercell at one k-point, with the atoms held where r²SCAN left them after a search in PBEsol, and corrected for its size", "program": "VASP 6.6.1, with our DFT code for the band gap and the permittivities, and pydefect 0.10.1 for the correction"}, "notes": ["Charges from +1 to −1 were calculated, in a supercell of 96 atoms whose images lie 11.1 Å apart. There, at one mean-value k-point, away from Γ, VASP relaxed twelve defect structures with PBEsol, and then, with r²SCAN, the best at each charge that the defect held. A relaxation stops, often at its first step in the second functional, once it is predicted to gain under 4 meV more in the first or 8 meV in the second, and that gain is counted. One that runs out of steps may have up to 50 meV left. The size correction (after Kumagai and Oba) uses a static permittivity of 9.5 to 12.7 by axis.", "VASP then ran DD-RSH-CAM on four of the defect's structures and on the perfect cell, with the atoms held. Those are the states that were stable in r²SCAN or might become so, and the hybrid hasn't tested any other charge. The valence-band top is the perfect cell's highest level, moved by r²SCAN's step from its k-point to the true top, and the gap of 1.9 eV is DD-RSH-CAM's by our DFT code. DD-RSH-CAM's share of exact exchange falls from 100% at short range to 12% at long range, which is the inverse of the crystal's electronic permittivity, and is half way between at 0.4 Å. Where a band edge is made of d levels whose shell isn't full, DD-RSH-CAM's gap can be far too wide: by 1 to 3 eV in the monoxides from MnO to NiO (Liu et al., 2020, J. Phys.: Condens. Matter 32, 015502). In our tests it is 0.7 eV too wide in TiO₂, whose shell is empty, and in LiCoO₂, whose cobalt has no moment, it is 6.5 eV where HSE06 gives 4.2.", "Only its likeliest places were calculated, so a lower one may have been missed.", "The remaining notes are on the crystal's structure and ground state.", "r²SCAN puts Cu's and Ag's filled d levels too high, so such a compound's gap is typically 0.8 to 1.5 eV too narrow, and can close."], "caution": "Some of these results are doubtful; see the notes after them.", "values": {"stable_charges": null, "transition_levels": null}, "structure": {"cell": {"a": 5.568, "b": 8.269, "c": 8.687, "beta": 126.11}, "sites": [["Ag", "4e", 0.0986, 0.0395, 0.343], ["Mn", "4e", 0.3915, 0.6884, 0.6532], ["O", "4e", 0.1973, 0.646, 0.0892], ["O", "4e", 0.23, 0.5612, 0.4826], ["O", "4e", 0.2818, 0.2264, 0.788], ["O", "4e", 0.4212, 0.6152, 0.8369]], "relaxed_in": "r²SCAN", "starting_structure": "a measured one from the Crystallography Open Database"}, "ground_state": {"method": "r²SCAN", "program": "our DFT code", "energy_above_hull_meV_per_atom": 75, "magnetic_order": "none"}, "notes_on_the_results": {"notes": ["Its levels in DD-RSH-CAM aren't settled, since not every run finished soundly.", "Counting from the valence-band top, the study from r²SCAN's energies, in HSE06's gap of 1.4 eV, has (+1/0) at 0.80 eV. That puts (+1/0) 0.64 eV below HSE06's conduction-band bottom. That study's energy at a charge of 0 isn't plain r²SCAN's, whose self-interaction tends to spread a carrier. The trapped electron's energy is taken from its orbital, as calculated in the same structure without that carrier. Not all of that study's levels are settled.", "These further numbers aren't settled. By DD-RSH-CAM's own states, at +1 and −1, (+1/−1) lies 0.81 eV below the conduction-band bottom.", "Another form of this crystal is 5 meV per atom lower, so this one may be unstable to a distortion that this supercell can't hold."], "on_the_method": {"known_error": "This sort of defect wasn't checked systematically, but donors' levels deeper than 0.1 eV were 0.4 eV from measured ones on average, and anion vacancies' 0.2 eV."}}, "run_times": {"this_property": ["Our DFT code, r²SCAN DFPT permittivity and Born charges with their ground state (24 atoms, 120 k-points, further k-points of its own for the field's response): 2.5 min on 16 vCPUs (Intel Xeon).", "Our DFT code, RPA@r²SCAN dielectric matrix at one q-point with its ground state (24 atoms, 2 k-points, 1,348 empty bands, 150 eV screening cutoff): 55 s on 16 vCPUs (Intel Xeon).", "Our DFT code, DD-RSH-CAM single point (24 atoms, 54 k-points): 4.6 min on 16 vCPUs (AMD EPYC).", "Our DFT code, DD-RSH-CAM's screened stand-in single point with band energies (24 atoms, 54 k-points, bands at 2 k-points): 7.9 min on 16 vCPUs (Intel Xeon).", "Our DFT code, r²SCAN single point (24 atoms, 36 k-points): 14 s on 4 vCPUs (Intel Xeon 6975P-C).", "Our DFT code, HSE06 single point with band energies (24 atoms, 54 k-points, bands at 2 k-points): 3.3 min on 16 vCPUs (AMD EPYC).", "Our DFT code, r²SCAN single point with band energies (24 atoms, 60 k-points, bands at 4 k-points): 20 s on 16 vCPUs (Intel Xeon).", "Our DFT code, r²SCAN DFPT Γ-point phonons, permittivity and Born charges with their ground state (24 atoms, 120 k-points, further k-points of its own for the field's response): 10 min on 16 vCPUs (Intel Xeon).", "pydefect, finite-size charge corrections, 20 runs: 2 to 5 s each on 4 vCPUs (AMD EPYC), summing to 56 s.", "Its runs, timed or not, include those on the perfect crystal, and the semilocal search for the defect's structures."]}}